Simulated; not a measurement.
{"formula": "CaPbCdBr6", "space_group": "P-31c", "property": "Bader charges", "method": {"name": "r²SCAN+rVV10, with Bader's analysis of the density", "program": "our DFT code", "known_error": "In our tests on over 100 crystals, our DFT code's and VASP's mean charges of an element differed by 0.01 e in the median, and by about 0.3 e at most, in perchlorates, where our DFT code's match a calculation with all the electrons."}, "notes": ["A Bader charge is not an oxidation state: in a salt it's usually smaller, and in an alloy it also counts how the atoms share the space.", "Our own script averages the atoms' charges, and gives any maximum of the density on a bond between two like atoms of a non-metal or metalloid to those atoms.", "The values leave out spin–orbit coupling.", "The remaining notes are on the crystal's structure and ground state.", "Without spin–orbit coupling, the gap in r²SCAN+rVV10 of a halide of Tl or Pb is typically about 10% too narrow.", "With spin–orbit coupling a gap in r²SCAN+rVV10 is usually too narrow, so it needn't be nearer the real one than the gap without."], "values": {"mean_charges_e": {"Ca": 1.56, "Pb": 1.25, "Cd": 1.1, "Br": -0.65}, "mean_basin_volumes_Å3": {"Ca": 13.7, "Pb": 25.6, "Cd": 16.9, "Br": 38.7}}, "structure": {"cell": {"a": 7.179, "c": 13.01}, "sites": [["Ca", "2c", "1/3", "2/3", 0.25], ["Pb", "2b", 0, 0, 0], ["Cd", "2d", "2/3", "1/3", 0.25], ["Br", "12i", 0.0113, 0.3589, 0.6267]], "relaxed_in": "r²SCAN+rVV10", "starting_structure": "a calculated one from the Alexandria database"}, "ground_state": {"method": "r²SCAN+rVV10", "program": "our DFT code", "energy_above_hull_meV_per_atom": 33, "magnetic_order": "none"}, "run_times": {"this_property": ["Our DFT code, r²SCAN+rVV10 single point with Bader charges (18 atoms, 75 k-points): 8 s on 16 vCPUs (AMD EPYC)."]}}